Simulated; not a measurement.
{"formula": "TaNb2O6", "space_group": "P4_2/mnm", "property": "vacancy", "of": {"defect": "Ta vacancy", "charge": 0}, "method": {"name": "r²SCAN supercell, relaxed in a fixed cell", "program": "dft", "known_error": "In 25 pure metals the vacancy's energy was 0.3 eV from the measured one on average and up to 1.1 eV off; no alloy or metallic compound was checked, and of magnetic compounds only two oxides, whose O vacancies were 0.3 and 0.9 eV too high."}, "notes": ["It is in a supercell of 72 atoms that repeats every 9.8 Å.", "In the compound the chemical potential of Ta is at most its element's, and wherever it is lower, the vacancy costs less by as much.", "The values leave out spin–orbit coupling."], "caution": "Some of these results are doubtful; see the notes after them.", "values": {"formation_energy_with_its_atom_put_in_its_element_eV": 3.17, "the_same_with_no_atom_moved_eV": 8.5, "element_as": "bcc Ta (space group Im-3m)", "change_of_net_moment_muB": 0.3}, "structure": {"cell": {"a": 4.923, "c": 8.823}, "sites": [["Ta", "2a", 0, 0, 0], ["Nb", "4e", 0, 0, 0.3492], ["O", "4f", 0.2798, 0.2798, 0], ["O", "8j", 0.2983, 0.2983, 0.3363]], "relaxed_in": "r²SCAN", "starting_structure": "a calculated one from the Alexandria database"}, "ground_state": {"method": "r²SCAN", "program": "dft", "energy_above_hull_meV_per_atom": 37, "magnetic_order": "none"}, "notes_on_the_results": {"notes": ["The energy with no atom moved is rough, since it adds the gain by relaxing as found on the relaxation's coarser k-points.", "Relaxing moves the nearest atoms: 6 O by 0.02 to 0.19 Å outwards.", "The final run's finer k-points raised the vacancy's energy by 0.11 eV, which is included. A learned potential (PET-OMat) gave DFT its first guess, and found no other low minimum by pushing the atoms around this vacancy. Also relaxed: the same site from the undistorted crystal, 0.11 eV higher (its largest move is O's 0.26 Å)."]}, "run_times": {"this_property": ["The learned potential PET-OMat, relaxations of a supercell with a vacancy (71 atoms, 1 defect position): 86 s on 16 vCPUs (Intel Xeon).", "r²SCAN relaxation in a fixed cell, 3 runs (16 k-points): from 51 s (72 atoms, 6 steps) to 75 s (71 atoms, spin-polarised, 3 steps) on 16 vCPUs (Intel Xeon), summing to 3.1 min.", "r²SCAN relaxation in a fixed cell (71 atoms, 16 k-points, 10 steps): 1.8 min on 4 vCPUs (Intel Xeon Platinum 8488C).", "r²SCAN relaxation in a fixed cell (71 atoms, 16 k-points, spin-polarised, 5 steps): 5 s on one H100 GPU.", "r²SCAN single point, 6 runs (71 atoms, spin-polarised): from 56 s (16 k-points) to 9.2 min (200 k-points) on 16 vCPUs, summing to 27 min.", "r²SCAN single point, 5 runs: from 8 s (18 atoms, 64 k-points) to 2.6 min (71 atoms, 16 k-points, spin-polarised) on 4 vCPUs (Intel Xeon), summing to 6.8 min.", "Together these used 9.1 vCPU-hours and 5 s of an H100.", "Its runs, timed or not, include those on the perfect crystal, but not any shared ones behind its element's energy."]}}